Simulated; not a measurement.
{"film": "amorphous Ga₂O₃", "defect": "one H in an oxygen vacancy", "method": "Plane-wave PAW DFT in VASP 6.6.1, with the potentials In_d, Ga_d_GW, Zn, O and H, at 450 eV, in a periodic amorphous cell of about 72 metal atoms, made self-consistent at the one k-point (¼, ¼, ¼). Each run begins with a rough one in PBEsol, which in a charged cell gives a BRMIX warning, as it starts from neutral atoms. Every run is a single point at a structure that r²SCAN relaxed in our DFT code, in a cell that a learned potential had quenched. A defect's structure is a minimum from a search about one site. It needn't be the lowest there, nor its charge the stable one. The cell has one defect for about 100 O, and a uniform background cancels any charge. Its O are matched to the perfect film's by the least movement, which also names any vacant site, and a distance from the defect is from the nearest of that site and its H. r²SCAN and LAK are meta-GGAs, and HSE06 is a screened hybrid. A quadrupole coupling, as NMR sees it, is C_Q = eQV_zz/h, where V_zz is the largest principal value in size of the electric field gradient at the nucleus, with the atoms at rest and no spin. η is that tensor's asymmetry, from 0 to 1, and near 1 the sign of C_Q means little. Q is 2.85783 for ²H, −25.58 for ¹⁷O, 772 for ¹¹⁵In, 107 for ⁷¹Ga and 122 for ⁶⁷Zn, in mb (Pyykkö, Mol. Phys. 116, 1328, 2018), the last good to 8%. The cores are frozen, so their polarisation is left out. The atoms described are any H, any hydroxyl's O, the nearest metal to any H on metal and, where electrons are trapped, the nearby metal or pair of metals whose spheres gain most s electrons in r²SCAN. Beside an H, those must also match the metals that hold the electrons in our DFT code. If that leaves no O or no metal, the most changed one is added, which is that within 4 Å whose 1s level the defect moves most, up or down. In, Ga and Zn count as bonded to O within 2.65, 2.35 and 2.5 Å, and to H within 2.45, 2.2 and 2.25, and H to O within 1.3.", "film's_making": "The film is modelled by 8 cubic, periodic and stoichiometric cells of 180 atoms, with no surface and no hydrogen of their own. A learned potential cooled each from a melt, at 10 K/ps from 1,900 to 700 K, at no pressure. r²SCAN relaxed the cells to zero pressure, though a cube keeps a shear stress of about 1 GPa, and aged them: it put a vacancy (neutral, and +2) or a proton at each O, or a hydride beside each metal atom, relaxed, undid that and relaxed again, and kept any form that was over 0.04 eV lower with no O–O or metal–metal bond. A wider search can still find lower ones. A sputtered or ALD film isn't made so, and its structure may differ.", "known_errors": "Against PySCF's r²SCAN with all electrons in 11 small molecules, the gradients at In, Ga and Zn were on average 10 to 12% too small with the usual potentials, and 2 to 4% with semicore ones, which free the next s and p shells. With either they were about 4% too small at O, and 3% too large at H. In four cells of amorphous InGaZnO₄, semicore potentials raised In's by 10%, Ga's by 9% and Zn's by 4%. No value here is corrected for that. In five defects' cells with the usual potentials, a cutoff of 600 eV or four k-points moved an element's in r²SCAN by under 1% on average. No larger cell was tried, and no second code has repeated a film.", "lab_check": "Against seven measured couplings of Zn, Ga and O in crystalline oxides and hydroxides, r²SCAN's median miss was 20%, which misses our bar of 15%, LAK's 20% and HSE06's 18%. r²SCAN's were 20 to 26% too small at three Ga, 43% at the one Zn, and up to 17% too large at three O. With semicore potentials, which we tried afterwards, its median miss was 18%. We found none at In or H, or in a film.", "series": "Quadrupole couplings: single H atoms in oxygen vacancies in amorphous Ga₂O₃", "cell": {"name": "cell 4, site 104", "atoms_with_no_defect": "Ga72 O108", "side_Å": 12.82, "film's_density_g/cm³": 5.26}, "charge": "−1", "hydrogen_is": "H on metal", "metals_about_the_vacant_site_in_the_perfect_film": "Ga3", "atoms_within_4_Å_of_the_defect_or_described_below,_by_their_numbers_in_this_cell,_xyz_in_Å": "the vacant site: 1.10 -0.60 -1.31; H 179: 0.00 0.00 0.00; Ga 32: -0.29 -1.50 -0.02; Ga 26: 2.13 -1.23 -2.35; Ga 65: 1.44 0.98 -1.43; O 86: 0.52 2.30 -0.44; O 154: 2.08 0.79 1.26; O 147: -1.91 -1.29 -1.28; Ga 35: 0.78 2.09 1.42; O 129: 3.21 -1.28 0.19; O 155: -0.78 1.33 2.19; O 94: 0.26 -3.15 -0.76; O 116: 0.84 -2.13 1.55; O 99: -1.77 -2.16 0.98; O 117: 1.93 -3.09 -2.71; O 77: -0.38 -1.99 -3.53; O 158: 1.02 1.80 -3.13; O 80: 2.17 -0.58 -4.19; Ga 54: 2.21 -0.91 1.95; O 83: 3.24 1.68 -1.14; Ga 56: -3.07 -0.71 0.19; O 138: 4.04 -1.30 -2.44; Ga 52: 4.01 0.39 0.00; Ga 50: 0.01 -3.56 -2.63; O 156: -2.05 0.99 -2.63; Ga 18: -1.85 -0.84 -3.15; O 133: -3.24 0.41 1.68; Ga 21: 0.57 -1.20 -4.96; Ga 64: -0.41 0.34 3.79; Ga 48: -0.72 -2.73 2.66; Ga 57: 4.04 -2.90 -0.18; Ga 71: -0.81 2.10 -3.44; Ga 36: 1.02 -4.05 0.70", "about_this_form": ["Its H is bonded as at charge +1, and metals nearby trap the two further electrons. Except in Ga-rich films with no In, such forms nearly always lie over their site's form at +1 in HSE06, even with the Fermi level at the conduction edge."], "nuclei": [{"nucleus": "²H of atom 179", "is": "an H on metal", "neighbours_(and_how_many_O_each_metal_has)": "Ga at 1.52 Å (4 O); nearest O at 2.40 and 2.55 Å", "C_Q_MHz": {"r²SCAN": 0.088, "LAK": 0.092, "HSE06": 0.088}, "η": {"r²SCAN": 0.06, "LAK": 0.06, "HSE06": 0.08}}, {"nucleus": "¹⁷O of atom 83", "is": "the most changed O within 4 Å", "neighbours_(and_how_many_O_each_metal_has)": "Ga at 1.84 Å (4 O), Ga at 1.88 Å (5 O), Ga at 1.95 Å (3 O)", "from_the_defect_Å": 3.14, "in_the_perfect_film": "Ga at 1.86 Å (4 O), Ga at 1.89 Å (5 O), Ga at 1.89 Å (4 O)", "moved_from_there_Å": 0.05, "in_the_perfect_film_in_r²SCAN": {"C_Q_MHz": 5.71, "η": 0.31}, "C_Q_MHz": {"r²SCAN": 5.66, "LAK": 5.31, "HSE06": 5.8}, "η": {"r²SCAN": 0.53, "LAK": 0.54, "HSE06": 0.54}}, {"nucleus": "⁷¹Ga of atom 32", "is": "the nearest metal to an H on metal", "neighbours": "O at 1.89, 1.91, 2.03 and 2.06 Å; H at 1.52 Å; nearest metal Ga at 2.84 Å", "from_the_defect_Å": 1.52, "in_the_perfect_film": "O at 1.88, 1.91, 1.91, 1.94 and 2.00 Å; nearest metal Ga at 2.90 Å", "moved_from_there_Å": 0.29, "in_the_perfect_film_in_r²SCAN": {"C_Q_MHz": 17.1, "η": 0.44}, "C_Q_MHz": {"r²SCAN": -36.7, "LAK": -36.9, "HSE06": -37.6}, "η": {"r²SCAN": 0.19, "LAK": 0.19, "HSE06": 0.19}}, {"nucleus": "⁷¹Ga of atom 26", "is": "a metal with a share of the trapped electrons", "neighbours": "O at 1.90, 1.91 and 1.96 Å; nearest metal Ga at 2.49 Å", "from_the_defect_Å": 1.59, "in_the_perfect_film": "O at 1.82, 1.84, 1.86 and 1.88 Å; nearest metal Ga at 2.82 Å", "moved_from_there_Å": 0.29, "s_electrons_gained_in_r²SCAN": 0.11, "in_the_perfect_film_in_r²SCAN": {"C_Q_MHz": 14.0, "η": 0.49}, "C_Q_MHz": {"r²SCAN": -28.6, "LAK": -30.4, "HSE06": -29.7}, "η": {"r²SCAN": 0.21, "LAK": 0.21, "HSE06": 0.21}}, {"nucleus": "⁷¹Ga of atom 65", "is": "a metal with a share of the trapped electrons", "neighbours": "O at 1.89, 1.94 and 1.95 Å; nearest metal Ga at 2.49 Å", "from_the_defect_Å": 1.63, "in_the_perfect_film": "O at 1.83, 1.84, 1.89, 1.98 and 2.26 Å; nearest metal Ga at 2.91 Å", "moved_from_there_Å": 0.39, "s_electrons_gained_in_r²SCAN": 0.11, "in_the_perfect_film_in_r²SCAN": {"C_Q_MHz": -17.6, "η": 0.83}, "C_Q_MHz": {"r²SCAN": -29.0, "LAK": -30.5, "HSE06": -30.0}, "η": {"r²SCAN": 0.17, "LAK": 0.16, "HSE06": 0.16}}], "other_atoms_within_4_Å": {"columns": "the atom (and its neighbours), its distance from the defect in Å, C_Q in MHz in the perfect film in r²SCAN, the same here in r²SCAN, LAK and HSE06, and η here in r²SCAN", "rows": ["O 86 (Ga3) 2.40 4.85 5.88 5.53 6.06 0.22", "O 154 (Ga3) 2.55 -4.57 -5.19 -4.96 -5.35 0.90", "O 147 (Ga4, was Ga3) 2.63 4.90 -3.16 -3.02 -3.27 0.63", "Ga 35 (4 O) 2.65 15.1 -12.6 -12.5 -13.0 0.53", "O 129 (Ga3) 2.68 5.79 4.57 4.36 4.71 0.85", "O 155 (Ga3) 2.68 5.91 6.69 6.41 6.81 0.30", "O 94 (Ga3) 2.73 5.48 5.54 5.30 5.69 0.19", "O 116 (Ga4) 2.77 2.67 -3.06 -2.92 -3.19 0.10", "O 99 (Ga4) 2.96 -1.84 1.28 1.20 1.29 0.84", "O 117 (Ga3) 2.97 5.68 5.71 5.40 5.89 0.65", "O 77 (Ga3) 3.01 4.40 4.23 3.92 4.46 0.25", "O 158 (Ga3) 3.02 6.71 6.31 6.00 6.50 0.41", "O 80 (Ga3) 3.08 3.39 -3.36 -3.22 -3.48 0.90", "Ga 54 (5 O) 3.09 -3.3 -9.7 -9.9 -10.2 0.97", "Ga 56 (5 O) 3.16 17.1 20.0 20.2 20.6 0.85", "O 138 (Ga3) 3.22 4.93 5.34 5.07 5.52 0.26", "Ga 52 (5 O, was 4 O) 3.34 -8.6 11.0 11.3 11.4 0.58", "Ga 50 (5 O) 3.42 -10.5 6.0 6.0 6.2 0.84", "O 156 (Ga3) 3.47 6.00 5.41 5.02 5.62 0.41", "Ga 18 (5 O) 3.49 10.8 10.0 10.0 10.2 0.03", "O 133 (Ga3) 3.67 5.78 5.99 5.69 6.14 0.80", "Ga 21 (5 O) 3.73 -29.3 -29.6 -29.8 -30.7 0.91", "Ga 64 (5 O) 3.83 -16.9 -15.2 -15.3 -15.7 0.62", "Ga 48 (6 O) 3.88 -13.0 -12.7 -12.8 -13.2 0.34", "Ga 57 (4 O) 3.90 35.1 33.8 33.9 34.6 0.23", "Ga 71 (5 O, was 4 O) 3.93 10.4 -13.8 -13.9 -14.1 0.83", "Ga 36 (5 O) 3.99 14.5 13.8 13.7 14.1 0.32"]}, "run_times": ["r²SCAN ground state, with core levels and field gradients, in VASP, 2 runs (180 atoms): 381 to 483 s each on 16 vCPUs (AMD EPYC, Intel Xeon).", "LAK ground state, with core levels and field gradients, in VASP (180 atoms): 566 s on 16 vCPUs (Intel Xeon).", "HSE06 ground state, with core levels and field gradients, in VASP (180 atoms): 2,984 s on 16 vCPUs (Intel Xeon)."]}